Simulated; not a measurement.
{"series": "Capture at the levels of F_i–F_i in 4H-SiC", "what_changes": "the charge", "about": "These values are gathered from the members' own records, and the series may have further members that aren't given here. A pair of members is compared in the methods that have both. The methods disagree on it if two put it in opposite orders, each by more than any stated margin, and it's otherwise too close to tell if one is within that margin. Signs are counted likewise. A percentage is null where the mean size is within the margin. Agreement between methods doesn't show that they're right.", "quantities": [{"quantity": "the level above the valence band, in eV", "methods_and_checks": ["DFT, in supercells of 120 to 224 sites, with the screened hybrid HSE06, r²SCAN with 1/ε∞ of exact exchange (DD-r²SCAN), the middle-range hybrid HISS and plain r²SCAN. Each has its own band edges and its own curves, along the line between the two charges' minima. A small v is a vacancy. HSE06's levels passed their lab check, missing 55 measured ones, mostly in Si, Ge and GaN, by 0.13 eV on average (10% of the gap), while HISS's and r²SCAN's failed it. HSE06's differences within a host missed by 0.14 eV, nearly their own mean size, its only three in oxides were about 0.4 eV too shallow, and no gate oxide or silicon nitride was checked."], "members": [{"member": "(+2/+1)", "note": "+1 is never the stable charge.", "HSE06": 1.4, "DD-r²SCAN": 1.46, "HISS": 1.62, "r²SCAN": 0.99}, {"member": "(-1/-2)", "note": "-1 is never the stable charge. Its own record has further notes.", "DD-r²SCAN": 2.23, "HISS": 2.42, "r²SCAN": 1.7}]}, {"quantity": "the mean of the two charges' relaxation energies, in eV", "methods_and_checks": ["DFT, in supercells of 120 to 224 sites, with the screened hybrid HSE06, r²SCAN with 1/ε∞ of exact exchange (DD-r²SCAN), the middle-range hybrid HISS and plain r²SCAN. Each has its own band edges and its own curves, along the line between the two charges' minima. A small v is a vacancy. These missed their lab check: 20 in HSE06, mostly in GaN, were too large by 0.17 eV on average (53% of their mean), as an offset and not a factor, though changes within a host were good to 28%."], "members": [{"member": "(+2/+1)", "note": "+1 is never the stable charge.", "HSE06": 0.51, "DD-r²SCAN": 0.51, "HISS": 0.55}, {"member": "(-1/-2)", "note": "-1 is never the stable charge. Its own record has further notes. HSE06's, DD-r²SCAN's, HISS's and r²SCAN's rest on an extended curve.", "HSE06": 1.89, "DD-r²SCAN": 1.98, "HISS": 2.2}]}, {"quantity": "the classical barrier to capturing an electron, in eV, where the level is in the gap and the curves give one under 2.5", "methods_and_checks": ["DFT, in supercells of 120 to 224 sites, with the screened hybrid HSE06, r²SCAN with 1/ε∞ of exact exchange (DD-r²SCAN), the middle-range hybrid HISS and plain r²SCAN. Each has its own band edges and its own curves, along the line between the two charges' minima. A small v is a vacancy. These missed their lab check: half of 16 in HSE06 were 0.12 to 2.3 eV where the measured activation energy is under 0.09, so a high one doesn't show that the real capture is slow."], "members": [{"member": "(+2/+1)", "note": "+1 is never the stable charge."}, {"member": "(-1/-2)", "note": "-1 is never the stable charge. Its own record has further notes."}]}, {"quantity": "the classical barrier to capturing a hole, in eV, where the level is in the gap and the curves give one under 2.5", "methods_and_checks": ["DFT, in supercells of 120 to 224 sites, with the screened hybrid HSE06, r²SCAN with 1/ε∞ of exact exchange (DD-r²SCAN), the middle-range hybrid HISS and plain r²SCAN. Each has its own band edges and its own curves, along the line between the two charges' minima. A small v is a vacancy. These missed their lab check: half of 16 in HSE06 were 0.12 to 2.3 eV where the measured activation energy is under 0.09, so a high one doesn't show that the real capture is slow."], "members": [{"member": "(+2/+1)", "note": "+1 is never the stable charge."}, {"member": "(-1/-2)", "note": "-1 is never the stable charge. Its own record has further notes. HSE06's, DD-r²SCAN's, HISS's and r²SCAN's rest on an extended curve.", "HSE06": 0.01, "DD-r²SCAN": 0.0, "HISS": 0.01, "r²SCAN": 0.07}]}]}